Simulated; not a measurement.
{"kind": "the pinning of a ferroelectric domain wall by a point defect", "material": "AlN", "phase": "wurtzite (P6₃mc), whose non-polar parent has flat hexagonal layers. That phase is assumed, and needn't be the stable one, nor switch in practice", "condition": "on its own relaxed lattice", "wall": "180° wall on (11-20), the armchair inversion boundary", "defect": "Gd in place of Al, neutral", "site": "at (0.333, 0.667, 0) of the non-polar parent's cell", "method": "Plane-wave PAW DFT at 0 K, with no applied field and no zero-point energy, in our DFT code, whose builds are named with the runs below. The main method is r²SCAN+rVV10, on whose forces the structures were relaxed. The periodic cell has 240 sites and two walls, and is 23 Å long. Its vectors are held at the clean cell's, midway through a step. The defect repeats every 9.9 Å along the wall, one to 107 Å², and every energy is for that area. One wall was put at 6 places, 1.6 Å apart. At each, the defect began on its own site, wherever the switching had carried that, and its diffusion wasn't searched. Deep in a domain the defect lies 7.0 Å or more from either wall. Each time DFT relaxed it, the learned potential PET-MAD then relaxed 11 shaken copies, and DFT tried the lowest other forms that it found, and those from the wall's other places, if any. A wall's stated distance leaves out any slide or lean of under a fifth of a step. At its lowest place, the host's moves and any empty site count from a clean cell whose wall lies only about there, which can shift them by 0.1 Å or more. A climbing elastic band joins each place to the next. It began on the clean wall's path, and on another too where PET-MAD found a lower one from other orders of the moving rows. The wall was held flat, so that all the rows of atoms in one plane reverse together, and PET-MAD proposed the band's steps. A wall that moves row by row meets lower barriers. The values in r²SCAN, PBEsol, LDA and HSE06 are single points on the main method's structures, stretched to each one's own lattice, which tend to agree better than separate relaxations would. Our DFT code's energies are on a shifted 2×2×1 k-mesh, at a cutoff of 540 eV (510 in HSE06). Its search for lower electronic states was on for each of those points, which were closed shells, without spin. Gd's 4f shell is held in the core, as in a 3+ ion.", "numerical_checks": "For 55 cases in AlN, GaN and ZnO, a cell of 1.5 or 2 times the area, with longer columns, changed 54 bindings by 0.012 eV on average (7% of their mean size, and 0.15 eV at most, though some under 0.04 eV rose by half or more), and one by 0.22 eV, or 46% (GaN's N vacancy with a charge of +3, which took another form in the wider cell). But the barrier through the defect, less the clean wall's, fell in 46 of the 47 that have one, on average by about 100% of its mean size, and in nine enough to change its sign. For three defects in PbTiO₃, at 2.25 times the area, those two changes were 27% and 87%. For six at HfO₂'s Pbca wall, at twice the area, they were 7% and 104%, and for a charged vacancy the second changed sign. At another of HfO₂'s (010) walls three bindings fell by 8 to 38%, most for a charged vacancy that had held the wall partway through a step. So barriers, and such bindings, hold only for the cell that is named. Other walls of fluorites, and the niobates, hadn't been compared so. In 16 cases VASP's bindings on the same structures differed by 4% on average. Three times as many shaken copies changed none of 15 defects in AlN, HfO₂ and PbTiO₃ by over 1 meV, but shakes can miss a lower form altogether. Only fluorites can have had such starts, and the method says if they did. ", "series": ["The 180° wall on (11-20), the armchair inversion boundary, in AlN, on its own relaxed lattice, with a defect at (0.333, 0.667, 0) of the non-polar parent's cell, in a supercell of 240 sites, changing the defect"], "lab_check": "No measured barrier or binding energy was found, nor any directly measured wall energy, so those are unchecked. The main method met five of six marks on walls' structure and gap, which were set beforehand. At GaN's (10-10) wall one domain's Ga layers lie 7.5 pm along c from the other's N layers, against a measured 8 ± 1 (7% less), and the wall expands by 4.7 pm, against 0 ± 4, which is the miss (1.7% of the planes' spacing; Labat et al., doi:10.1021/acsnano.5b03857). That plane is lower than (11-20), as is seen. The gap there is unchanged within 0.4%, where luminescence suggests a fall of 0.55% (arXiv:1607.04036). That met its mark only barely, so small changes of a gap shouldn't be trusted. In GaN with 31% Sc, the steps between facing columns are 2% larger for the metals, and 15% smaller for N, than those imaged in a film that its authors modelled at that share (arXiv:2312.08645).", "frame": "The wall lies in the xy plane, with the domain A above it and B below, and a step moves it upwards, so that B grows. From the non-polar parent, A's cations are shifted against its anions towards +x, and B's towards −x, and at a 90° wall both towards +z as well. A row is a line of atoms along x.", "meanings": "The binding energy is how far the lowest of the wall's places lies below the defect deep in the domain that it prefers. It's about zero or negative for a defect that repels the wall. The highest climb is the largest rise from any place to a later one as the wall passes, where steps beyond those calculated are taken to have the clean barrier.", "binding_energy_eV": {"r²SCAN+rVV10": 0.037, "r²SCAN": 0.037, "PBEsol": 0.029, "LDA": 0.03, "HSE06": 0.035}, "energy_deep_in_B_less_that_deep_in_A_eV": {"r²SCAN+rVV10": 0.0, "r²SCAN": 0.0, "PBEsol": 0.0, "LDA": 0.0, "HSE06": 0.0}, "clean_wall's_barrier_eV": {"r²SCAN+rVV10": 2.042, "r²SCAN": 2.048, "PBEsol": 1.873, "LDA": 1.946, "HSE06": 2.017}, "barrier_of_the_step_through_the_defect_upwards_and_downwards_eV": {"r²SCAN+rVV10": [1.852, 1.852], "r²SCAN": [1.866, 1.866], "PBEsol": [1.688, 1.688], "LDA": [1.751, 1.751], "HSE06": [1.835, 1.835]}, "highest_climb_to_pass_the_defect_upwards_and_downwards_eV": {"r²SCAN+rVV10": [2.192, 2.192], "r²SCAN": [2.202, 2.202], "PBEsol": [1.987, 1.987], "LDA": [2.061, 2.061], "HSE06": [2.156, 2.156]}, "agreement": "The methods agree on the sign of the defect's binding energy to the wall, and span 22% of the largest value. The methods agree on the sign of the barrier of the step through the defect, as the mean of its two directions, less the clean wall's, and span 7% of the largest value. The methods agree on the sign of the highest climb to pass the defect, in the harder direction, less the clean wall's barrier, and span 26% of the largest value.", "as_the_wall_passes": {"states": ["defect deep in A", "wall 3.9 Å below the defect", "top of band 1", "wall 2.3 Å below the defect", "top of band 2", "wall 0.8 Å below the defect", "top of band 3", "wall 0.8 Å above the defect", "top of band 4", "wall 2.3 Å above the defect", "top of band 5", "wall 3.9 Å above the defect", "defect deep in B"], "energies_eV": {"r²SCAN+rVV10": [0.0, -0.037, 2.065, 0.063, 2.155, 0.051, 1.904, 0.051, 2.155, 0.063, 2.065, -0.037, 0.0], "r²SCAN": [0.0, -0.037, 2.067, 0.061, 2.164, 0.061, 1.927, 0.061, 2.164, 0.061, 2.066, -0.037, 0.0], "PBEsol": [0.0, -0.029, 1.899, 0.053, 1.958, 0.013, 1.701, 0.013, 1.958, 0.053, 1.899, -0.029, 0.0], "LDA": [0.0, -0.03, 1.973, 0.055, 2.031, 0.015, 1.766, 0.015, 2.031, 0.056, 1.973, -0.03, 0.0], "HSE06": [0.0, -0.035, 2.034, 0.057, 2.121, 0.034, 1.869, 0.034, 2.122, 0.057, 2.035, -0.035, 0.0]}}, "in_r²SCAN+rVV10": {"clean_wall_energy_mJ_per_m2": 299, "single_domain": {"lattice_Å": {"a": 3.104, "c": 4.973}, "change_of_polarisation_as_the_wall_passes_by_Berry_phases_µC_per_cm2": 269.7}, "deep_in_A": {"Gd in place of Al": {"distances_to_the_nearest_counter_ions_Å": [2.18, 2.18, 2.19, 2.23, 2.94], "Bader_charge": 1.86}, "furthest_move_of_a_host_atom": "N, by 0.32 Å"}, "deep_in_B": {"Gd in place of Al": {"distances_to_the_nearest_counter_ions_Å": [2.18, 2.19, 2.19, 2.23, 2.94], "Bader_charge": 1.86}, "furthest_move_of_a_host_atom": "N, by 0.32 Å"}, "at_the_lowest_of_the_wall's_places": {"Gd in place of Al": {"distances_to_the_nearest_counter_ions_Å": [2.18, 2.19, 2.19, 2.23, 2.93], "Bader_charge": 1.86}, "furthest_move_of_a_host_atom": "N, by 0.34 Å"}}, "from_the_last_filled_level_to_the_first_empty_one_on_the_k-mesh_deep_in_A_deep_in_B_and_at_the_lowest_place_eV": {"r²SCAN+rVV10": [5.39, 5.39, 5.37], "HSE06": [6.17, 6.17, 6.15], "with_the_walls_and_no_defect": {"r²SCAN+rVV10": 5.43, "HSE06": 6.19}}, "structure_in_r²SCAN+rVV10": {"about": "The atoms within 3.9 Å of the defect at the lowest of the wall's places, in Å from it.", "atoms": ["Gd 0.000 0.000 0.000", "N -0.632 -1.025 1.822", "N -0.630 2.093 0.010", "N -0.644 -1.033 -1.822", "N 2.230 0.008 0.008", "N -2.934 0.008 0.007", "Al -2.484 -0.923 -1.623", "Al -2.483 -0.921 1.632", "Al -2.483 1.878 0.012", "Al 0.035 0.012 -3.165", "Al 0.055 -2.727 -1.619", "Al 0.052 -2.729 1.629", "Al 0.056 2.776 -1.567", "Al 2.628 -0.901 -1.577", "Al 0.053 2.775 1.584", "Al 2.627 -0.897 1.588", "Al 2.627 1.828 0.011", "Al 0.054 -0.010 3.201", "N -0.521 -3.542 0.007", "N -0.513 1.794 -3.074", "N -0.520 1.800 3.115", "N 1.954 -2.670 -1.553", "N 1.963 0.006 -3.083", "N 1.960 -2.672 1.572", "N 1.954 2.702 -1.536", "N 1.960 2.700 1.557", "N 1.961 0.003 3.119"]}, "run_times": ["r²SCAN+rVV10 relaxation of the unit cell in our DFT code, with starts or steps proposed by the learned potential PET-MAD, and its Berry phases (4 atoms): 26 s on 8 vCPUs (AMD EPYC).", "r²SCAN+rVV10 relaxations and elastic bands of a clean wall in our DFT code, with starts or steps proposed by the learned potential PET-MAD (60 atoms): 322 s on 8 vCPUs (AMD EPYC).", "r²SCAN+rVV10 single points in our DFT code, with a search for lower electronic states (60 atoms): 61 s on 8 vCPUs (AMD EPYC).", "r²SCAN+rVV10 relaxations and elastic bands of the clean wall in the defect's cell, in our DFT code, with starts or steps proposed by the learned potential PET-MAD (240 atoms): 3,493 s on 16 vCPUs (AMD EPYC).", "r²SCAN+rVV10 relaxations of the defect with the wall at one place, in our DFT code, with starts or steps proposed by the learned potential PET-MAD, 8 runs (240 atoms): 147 to 303 s each on 16 vCPUs (AMD EPYC, Intel Xeon, Intel Xeon 6975P-C, Intel Xeon Platinum 8488C).", "r²SCAN+rVV10 relaxations in our DFT code, where the defect's forms at the wall's places differed, from each other's: 4 s on 16 vCPUs (Intel Xeon 6975P-C).", "r²SCAN+rVV10 elastic bands of one step of the wall, in our DFT code, with starts or steps proposed by the learned potential PET-MAD, 5 runs (240 atoms): 1,348 to 15,634 s each on 16 vCPUs (AMD EPYC 9755, Intel Xeon, Intel Xeon 6975P-C, Intel Xeon Platinum 8488C).", "r²SCAN+rVV10 single points in our DFT code, with a search for lower electronic states, 2 runs (240 atoms): 378 to 1,241 s each on 16 vCPUs (AMD EPYC).", "r²SCAN relaxation of the unit cell in our DFT code, with starts or steps proposed by the learned potential PET-MAD, and its Berry phases (4 atoms): 22 s on 8 vCPUs (AMD EPYC).", "r²SCAN single points in our DFT code, with a search for lower electronic states, 2 runs (240 atoms): 807 to 1,011 s each on 16 vCPUs (AMD EPYC, Intel Xeon).", "PBEsol relaxation of the unit cell in our DFT code, with starts or steps proposed by the learned potential PET-MAD, and its Berry phases (4 atoms): 20 s on 8 vCPUs (AMD EPYC).", "PBEsol single points in our DFT code, with a search for lower electronic states, 2 runs (240 atoms): 165 to 3,832 s each on 16 vCPUs (AMD EPYC, Intel Xeon).", "LDA relaxation of the unit cell in our DFT code, with starts or steps proposed by the learned potential PET-MAD, and its Berry phases (4 atoms): 17 s on 8 vCPUs (AMD EPYC).", "LDA single points in our DFT code, with a search for lower electronic states, 2 runs (240 atoms): 189 to 980 s each on 16 vCPUs (AMD EPYC).", "HSE06 relaxation of the unit cell in our DFT code, with starts or steps proposed by the learned potential PET-MAD (4 atoms): 19 s on 8 vCPUs (AMD EPYC).", "HSE06 single points in our DFT code, with a search for lower electronic states (240 atoms): 85 s on one H200.", "HSE06 single points in our DFT code, with a search for lower electronic states (240 atoms): 193 s on one H100."]}